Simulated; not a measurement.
{"formula": "RuAsP", "space_group": "Pmn2_1", "property": "large polarons", "method": {"name": "r²SCAN, by Fröhlich's model and Feynman's solution of it, from the band masses, the Born charges and the vibrations at Γ", "program": "dft", "known_error": "In our tests on six simple semiconductors and halides, the electrons' coupling lay within 20% of the value that follows from measurements in five (listed by Devreese, arXiv:cond-mat/0004497) and was half of it in CuCl (whose measured phonon we took from memory), and holes, edges of d or f bands and compounds of Pb, Bi or Po weren't tested."}, "notes": ["Spin–orbit coupling is left out. Where an edge is made of the levels of As, other than s levels, it can change that carrier's mass severalfold, and the other values change with the mass.", "Masses are in electron masses, at the polar phonons' energy from each band edge, and α is the Fröhlich coupling. The model leaves out short-range forces, which can trap a carrier whatever its α.", "Here k is in the reciprocal vectors of the cell that is given."], "caution": "Some of these results are doubtful; see the notes after them.", "values": {"electron_frohlich_coupling": 0.334, "electron_polaron_binding_meV": 13, "electron_polaron_mass_m_e": 0.77, "hole_frohlich_coupling": 0.236, "hole_polaron_binding_meV": 9.5, "hole_polaron_mass_m_e": 0.41, "mean_longitudinal_polar_phonon_meV": 40}, "structure": {"cell": {"a": 2.947, "b": 5.284, "c": 6.049}, "sites": [["Ru", "2a", 0, 0.2332, 0], ["As", "2a", 0, 0.4119, 0.3769], ["P", "2a", 0, 0.0772, 0.6367]], "relaxed_in": "r²SCAN", "starting_structure": "a calculated one from the Open Quantum Materials Database"}, "ground_state": {"method": "r²SCAN", "program": "dft", "energy_above_hull_meV_per_atom": 6, "magnetic_order": "none"}, "notes_on_the_results": {"notes": ["ε∞ is 18.70 and ε₀ is 30.1, and 1/ε∞ − 1/ε₀, as a mean over directions, is 0.0204. The longitudinal polar modes that screen most lie between 24 and 56 meV.", "Electrons, at a point near k = (0.24, 0, 0): the conductivity mass is 0.72, and α uses ⟨√m⟩² = 0.80. Summed over the polar modes, α is 0.33, and with a mean phonon of 40 meV the length √(ħ/2mω) is 10.9 Å. The polaron is bound by 13.4 meV, and its mass is 0.77. With the band's anisotropy, the coupling is taken to add to the polaron's mass as α = 0.38 would in a round band. By direction and band, the masses run from about 0.41 to 1.9 or more, so one mass stands for them only roughly.", "Holes, at a point near k = (0.15, 0.5, 0.47): the conductivity mass is 0.39, and α uses ⟨√m⟩² = 0.40, over 2 bands. Summed over the polar modes, α is 0.24, and with a mean phonon of 40 meV the length √(ħ/2mω) is 15.5 Å. The polaron is bound by 9.5 meV, and its mass is 0.41. Another valley at the zone-boundary point k = (0.5, 0, 0.5), 0.07 eV further from the gap, is left out.", "With so narrow a calculated gap, ε∞ and a light band's mass can be far off, and the polarons' values with them.", "The remaining notes are on the crystal's structure and ground state.", "At its size, the gap in r²SCAN is typically 20 to 40% too narrow, by our tests, and can be under half the real one."]}, "run_times": {"this_property": ["r²SCAN DFPT Γ-point phonons, permittivity and Born charges with their ground state (6 atoms, 270 k-points, further k-points of its own for the field's response): 35 s on 16 vCPUs (AMD EPYC).", "r²SCAN single point with band energies, 7 runs (6 atoms, 270 k-points): from 8 s (bands at 1 k-point) to 17 s (bands at 197 k-points) on 4 vCPUs (AMD EPYC), summing to 80 s.", "Together these used 15 vCPU-minutes."]}}